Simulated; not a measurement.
{"formula": "K2U(PO4)2", "space_group": "P-3", "property": "magnetic ordering temperature, exchange couplings and magnons", "method": {"name": "r²SCAN+U (U = 1 eV on uranium) fit to collinear orders' energies, with a classical Monte Carlo", "program": "The DFT code and UppASD 6.0.2", "known_error": "Our tests had too few crystals with such spins to give its error."}, "notes": ["These values belong to the calculated collinear order, which may well not be the real one, and another order would have others.", "The couplings are from the energies of collinear orders, with the relaxed crystal held. 6 runs were made, in cells of up to 26 atoms. The k-meshes have 24 to 36 points.", "The Curie–Weiss temperature is much rougher than an ordering temperature, and can have the wrong sign where couplings compete.", "With the same couplings, quantum spins S would have mean-field and Curie–Weiss temperatures (S + 1)/S times as large as these classical ones.", "With a U the couplings and magnons may still be too strong. Classical spins order too low, which can hide that in the temperature.", "The remaining notes are on the crystal's structure and ground state.", "The ground state's moments on uranium are the spins alone, without the orbital moments that spin–orbit coupling brings. The real moments on uranium, and their order, may be quite different, or they may vanish.", "In our tests on UO₂, CeO₂ and CeF₃, the gap in r²SCAN+U was about 1 to 3 eV too narrow (against the measured gaps in Chen and Kaltsoyannis, J. Phys. Chem. C 126, 11426, 2022; Lukens et al., Chemical Science, 2023; and Itoh et al., Journal of Luminescence, 2009).", "With spin–orbit coupling a gap in r²SCAN+U is usually too narrow, so it needn't be nearer the real one than the gap without.", "r²SCAN+U can choose the wrong magnetic order, or give one to a crystal that really has none."], "caution": "Some of these results are doubtful; see the notes after them.", "values": {"curie_temperature_K": null}, "structure": {"cell": {"a": 5.21, "c": 9.422}, "sites": [["K", "2d", "1/3", "2/3", 0.3567], ["U", "1a", 0, 0, 0], ["P", "2d", "1/3", "2/3", 0.7952], ["O", "2d", "1/3", "2/3", 0.6349], ["O", "6g", 0.0702, 0.3748, 0.8537]], "relaxed_in": "r²SCAN+U (U = 1 eV on uranium)", "starting_structure": "a guess, made by putting other elements into another crystal's structure, and relaxing or resizing it with learned potentials"}, "ground_state": {"method": "r²SCAN+U", "program": "dft", "energy_above_hull_meV_per_atom": 0, "magnetic_order": "ferromagnetic", "kind_of_order_is_decided_in_this_method": false}, "notes_on_the_results": {"notes": ["Because of the f moments of U, none of the figures below is given as a value.", "They are fitted to E = −Σ J e·e over pairs of unit vectors, so a positive J favours parallel spins. There are 2 couplings, out to 9.4 Å, which take in those of longer bonds. Of the couplings, 1 is too small to tell from none, and taken as none. The fit has no separate term for one bond within that reach, at 9.02 Å, so its coupling is either missing or taken in by others. The fit misses the energies by 0.00 meV per spin, where those energies span 0.24 meV per spin. The spins are U 2.0 μB, by the orders' net moments. Spin–orbit coupling is left out, and the functional describes the f moments of U badly, so what follows may be far from the truth.", "The chief couplings in meV, each with the first atom's number of such neighbours: U–U +0.06 (6 at 5.21 Å).", "All of one atom's couplings add up to: U +0.36 meV.", "In the model this order is stable against every small turn, so no spiral, canting or other order lies lower.", "In a classical Monte Carlo (UppASD) it orders at 0.68 K, against 1.4 K in mean field. In one direction its order has next to no stiffness, since its layers or chains are hardly coupled or since couplings cancel, and a lone layer or chain of such spins never quite orders. So the Monte Carlo's figure is only an estimate: the temperature at which the order spreads across the finite sample that was simulated, or across one of its layers. Whether and where the real crystal orders would depend on its anisotropy and on quantum fluctuations, which are left out. The Curie–Weiss temperature is +1.4 K for these classical spins.", "Magnons, by UppASD's linear spin-wave theory without anisotropy: their band is 0.55 meV wide, and some spins twist almost freely, at least in one direction, so no stiffness is given for the long waves.", "The remaining notes are on the crystal's structure and ground state.", "The magnetic order is undecided, since the lowest states are too close to rank with confidence."]}, "run_times": {"this_property": ["r²SCAN+U single point, 6 runs (26 atoms, spin-polarised): from 12 s to 32 s (both of those: 36 k-points) on 16 vCPUs, summing to 2.2 min.", "UppASD, classical Heisenberg Monte Carlo temperature scan with the model's ground state and spin waves (1 spin and 3 couplings per cell, supercells of some thousands of spins): 27 s on 16 vCPUs (AMD EPYC).", "Together these used 43 vCPU-minutes."]}}